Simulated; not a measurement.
{"formula": "GdTmH2Cl4", "space_group": "P-6m2", "property": "effective masses", "method": {"name": "r²SCAN+rVV10 without spin–orbit coupling or phonons, as the bare bands' conductivity masses, averaged over each edge's carriers at 300 K", "program": "Our DFT code and BoltzTraP2 26.3.1"}, "notes": ["A carrier's mass is the harmonic mean over directions.", "The distance to the next band is the least at one k-point, among the states within 0.1 eV of the edge.", "The masses are averaged over magnetic domains.", "Spin–orbit coupling on its heavy atoms can change the masses markedly.", "Real 4f levels, which are left out, can lie within the gap, and then take the place of a band edge.", "The moments are held in their order, which a real crystal may have lost at 300 K. Another order, even of nearly the same energy, can halve or double a heavy mass.", "Values are capped at 50 mₑ. A heavier mass is only rough, and the interpolation's noise can make it far too light.", "The remaining notes are on the crystal's structure and ground state.", "Tm is calculated as trivalent, with its 4f electrons held in the core, so their moment and levels are left out. Its PAW file is pslibrary's, regenerated with an added f projector that was set by agreement with VASP.", "Tm's empty 4f level may really lie below the conduction band, and narrow the gap.", "The gap in r²SCAN+rVV10 is usually too narrow, unless a real 4f level lies inside it.", "r²SCAN+rVV10 can choose the wrong magnetic order, or give one to a crystal that really has none."], "caution": "Some of these results are doubtful; see the notes after them.", "values": {"electron_mass_mₑ": "over 50", "electron_masses_by_direction_mₑ": {"in the ab plane": 38, "along c": "over 50"}, "electron_density_of_states_mass_mₑ": 18, "effective_density_of_conduction_states_at_300_K_per_cm3": 1.9e+21, "distance_to_the_next_conduction_band_of_its_spin_eV": 0.0, "hole_mass_mₑ": 2.6, "hole_masses_by_direction_mₑ": {"in the ab plane": 2.8, "along c": 2.2}, "hole_density_of_states_mass_mₑ": 2.9, "effective_density_of_valence_states_at_300_K_per_cm3": 1.2e+20, "distance_to_the_next_valence_band_of_its_spin_eV": 0.22}, "structure": {"cell": {"a": 3.712, "c": 12.933}, "sites": [["Gd", "1a", 0, 0, 0], ["Tm", "1b", 0, 0, 0.5], ["H", "1c", "1/3", "2/3", 0], ["H", "1f", "2/3", "1/3", 0.5], ["Cl", "2h", "1/3", "2/3", 0.3675], ["Cl", "2i", "2/3", "1/3", 0.1379]], "relaxed_in": "r²SCAN+rVV10", "starting_structure": "a calculated one from the Open Quantum Materials Database"}, "ground_state": {"method": "r²SCAN+rVV10", "program": "our DFT code", "energy_above_hull_meV_per_atom": 6, "magnetic_order_without_the_4f_moments_of_Tm": "antiferromagnetic"}, "notes_on_the_results": {"notes": ["Electrons: 38.1 mₑ in the ab plane and over 100000 along c, with a harmonic mean of 57. Their density-of-states mass, with all bands and valleys, is 17.6 mₑ. At the edge's own wavevector, the next band of its spin lies 0.15 eV higher. Among the states within 0.1 eV of the edge, that vertical distance falls to zero.", "HSE06 puts a band edge in another valley, so the masses may differ from these.", "The conduction bottom is probably gadolinium's empty 4f level, as it chiefly was in 161 of the 162 similar crystals with such heavy electrons whose edges we analysed. The electrons' masses then depend strongly on where that level falls, and in one repeat a second code's was nearly three times as heavy.", "The magnetic cell is twice as large as the crystal's primitive cell. That folds the bands, so the next band can be the same one, brought from another wavevector."], "on_the_method": {"known_error": "We have no test on magnets or on bands as narrow as its electrons', whose masses depend strongly on the functional, and whose real carriers often hop as small polarons."}}, "run_times": {"this_property": ["Our DFT code, r²SCAN+rVV10 single point with band energies, 6 runs (16 atoms, 200 k-points, spin-polarised): from 37 s (bands at 1 k-point) to 99 s (bands at 320 k-points) on 16 vCPUs (Intel Xeon), summing to 6.4 min.", "BoltzTraP2, band interpolation and Boltzmann transport (16 atoms, 18 bands, 265 irreducible k-points): 13 s on 4 vCPUs (Intel Xeon).", "Together these used 1.7 vCPU-hours."]}}